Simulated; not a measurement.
{"formula": "NaBeAs", "space_group": "P6_3/mmc", "property": "spin–orbit splittings at the band edges", "method": {"name": "r²SCAN with spin–orbit coupling", "program": "our DFT code", "known_error": "In our tests on 11 semiconductors with no atom heavier than tellurium, r²SCAN's split-off energies were typically 5% under the measured ones (in Carrier and Wei, arXiv:cond-mat/0403409), while its gaps are usually too narrow, and its spin splittings have had only one test against measurement (Sakano et al., arXiv:1205.3005)."}, "notes": ["The bands, and so the gap, were made self-consistent with spin–orbit coupling, with no atom moved.", "The crystal has an inversion, which with time reversal keeps every level twofold, so no band's spins are split.", "Coordinates of k are in the reciprocal axes of the conventional cell.", "The remaining notes are on the crystal's structure and ground state.", "The gap in r²SCAN is typically 20 to 30% too narrow, by our tests."], "structure": {"cell": {"a": 3.814, "c": 8.888}, "sites": [["Na", "2a", 0, 0, 0], ["Be", "2c", "1/3", "2/3", 0.25], ["As", "2d", "1/3", "2/3", 0.75]], "relaxed_in": "r²SCAN", "starting_structure": "a measured one from the Crystallography Open Database"}, "values": {"r²SCAN_gap_without_the_coupling_eV": 1.66, "r²SCAN_gap_with_the_coupling_eV": 1.57, "valence_top_at": "Γ", "conduction_bottom_at": "near k = (0.5, 0, 0.25)", "valence_spin_splitting_meV": 0, "valence_spin_splitting_coefficient_α_eV_Å": 0, "conduction_spin_splitting_meV": 0, "conduction_spin_splitting_coefficient_α_eV_Å": 0}, "ground_state": {"method": "r²SCAN", "program": "our DFT code", "energy_above_hull_meV_per_atom": 0, "magnetic_order": "none"}, "notes_on_the_results": {"notes": ["Without the coupling, neither edge is a threefold level that lies clear of the other bands, so no split-off energy is given.", "The remaining notes are on the crystal's structure and ground state.", "An estimate puts this formula's other structure higher. It rests on a stored DFT result in VASP's r²SCAN, shifted by a fit to the scale of our DFT code's r²SCAN. Only the shift depends on a structure that a learned potential relaxed."]}, "run_times": {"this_property": ["Our DFT code, r²SCAN+SOC single point with band energies (6 atoms, 108 k-points, with a search for the band edges over many further k-points): 5 s on 16 vCPUs (AMD EPYC)."]}}